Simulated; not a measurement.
{"formula": "BaMgSb2", "space_group": "I4/mmm", "property": "orbital make-up of the electronic states", "method": {"name": "r²SCAN+rVV10, with Löwdin's projections of the states", "program": "our DFT code", "known_error": "In our tests on 61 crystals, our DFT code and VASP agreed within 0.05 eV on a centre and 1 point on a share nine times in ten, but another choice of orbitals often changes a share by 10 to 60% of itself, and typically moves a centre by 0.1 eV, or by 0.3 for an early metal's d and 0.7 for a metal's p."}, "notes": ["Our DFT code projects the states on free atoms' orbitals, made orthogonal by Löwdin's method, and our own script averages over energy, so counts and shares are approximate.", "A shell's centre is the mean energy of the middle 80% of its filled states, over all its element's atoms, and its marks are the means around their 10% and 90% points. Its count includes its share of the bonds, so a formally empty shell has one too.", "Energies are from the Fermi level, and states are counted down to −17 eV. A shell may have gaps between its marks, so its centre is a mean and needn't be a level. Weight in a distant band can pull a mark far out, and the centre too.", "Densities of states are of both spins, and are converged to about 5%, except beside narrow peaks and in dips. Those at the Fermi level are averaged over about 0.1 eV, so beside a steep edge they take in its tail.", "The rest of the states lies in shells that aren't named, such as most elements' outer s, or in no orbital, as between the atoms. Most metals' empty p shells aren't projected on, so their neighbours' counts and shares take in part of that weight.", "The empty d shell of Ba is projected on for the shares, and not for the counts.", "The d shell of Ba is wide enough to take in part of the neighbours' states, so its weight at the Fermi level can be too high.", "These states are calculated without spin–orbit coupling, which would split Ba 5p and Sb 5p."], "structure": {"cell": {"a": 4.544, "c": 24.833}, "sites": [["Ba", "4e", 0, 0, 0.1109], ["Mg", "4d", 0, 0.5, 0.25], ["Sb", "4c", 0, 0.5, 0], ["Sb", "4e", 0, 0, 0.3205]], "relaxed_in": "r²SCAN+rVV10", "starting_structure": "a calculated one from the Open Quantum Materials Database"}, "values": {"filled_shells": {"Ba 5p": {"electrons_per_atom": 6.0, "centre_eV": -13.59, "lower_mark_eV": -13.7, "upper_mark_eV": -13.2}, "Sb 5s": {"electrons_per_atom": 1.8, "centre_eV": -8.89, "lower_mark_eV": -10.0, "upper_mark_eV": -5.7}, "Sb 5p": {"electrons_per_atom": 4.3, "centre_eV": -2.09, "lower_mark_eV": -4.4, "upper_mark_eV": -0.7}}, "states_at_the_fermi_level_per_eV_per_atom": 0.16, "mean_states_per_eV_per_atom_in_ranges_from_the_fermi_level": {"−1.5 to 0 eV": 0.58, "−0.3 to 0 eV": 0.26, "0 to 0.3 eV": 0.056, "0 to 1.5 eV": 0.15}, "shares_at_the_fermi_level_percent": {"Sb 5p": 61, "Ba 5d": 35, "Sb 5s": 2, "the rest": 2}, "states_at_the_fermi_level_per_eV_per_atom_of_its_element": {"Ba 5d": 0.23, "Sb 5s": 0.007, "Sb 5p": 0.2}}, "ground_state": {"method": "r²SCAN+rVV10", "program": "our DFT code", "energy_above_hull_meV_per_atom": 8, "magnetic_order": "none"}, "notes_on_the_results": {"notes": ["Within 1.5 eV of the Fermi level the density of states, per eV and atom and averaged over about 0.1 eV, is highest (1.06) at −1.30 eV. It stays above half of that from −2.68 to −0.73 eV, which reaches beyond those 1.5 eV. Within 1.5 eV of the Fermi level it is lowest (0.056) at +0.15 eV."]}, "run_times": {"this_property": ["Our DFT code, r²SCAN+rVV10 single point with density of states, 2 runs (8 atoms, 8×8×8 k-mesh, 15×15×15 k-mesh for the density of states): 32 to 41 s each on 16 vCPUs (AMD EPYC).", "Of these, the runs added for the analysis of the shells (methods run: r²SCAN+rVV10) used 8.5 vCPU-minutes.", "Of these, the runs added for the analysis of the Fermi level (methods run: r²SCAN+rVV10) used 11 vCPU-minutes.", "A calculation may also rest on runs that weren't added for it."]}}